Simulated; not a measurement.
{"formula": "ZnTiO3", "space_group": "R-3", "property": "lattice thermal conductivity", "of": {"temperature_K": 600}, "method": {"name": "the phonons' Boltzmann equation with three-phonon, four-phonon and isotope scattering, and wave-like tunnelling between branches, on forces from r²SCAN", "program": "The DFT code, phono3py 4.13 and FourPhonon 1.3, with our own scripts for the force constants", "known_error": "In our test of r²SCAN near 300 K on 7 crystals with such strongly damped phonons, it was typically a factor of 1.4 from the measured value, and mostly too low."}, "notes": ["The crystal is taken as perfectly ordered, and any mixing of its elements on one kind of site, as in a solid solution, would usually lower the conductivity, and greatly if their masses differ widely.", "The conductivity is a mean over directions, for the perfect lattice as it is at 0 K, whether or not that survives to this temperature.", "The force constants were fitted to the forces in 142 randomly displaced supercells, with Born charges found by perturbation theory with r²SCAN.", "The strongest bonds set the cubic forces' share, which says little of a loosely held atom.", "The carriers' medians are weighted by the heat that each mode carries, and that of the free path needn't be the product of the other two. These medians follow whichever modes still carry the heat, so more scattering can raise them.", "Branches are counted from the lowest at each wavevector.", "The phonons' mesh has 1,089 wavevectors, and a listed mode's share of the heat is that of all its equivalent wavevectors together. The modes nearest Γ also stand for the longer waves that the mesh misses, so their shares, and those of the lowest frequencies, depend on the mesh. The four-phonon rates are sampled at random, so the lifetime and share of a mode that is scattered mostly that way can be far off.", "Tunnelling between branches is in the conductivity, and is left out of the shares of the heat and of the medians. Tunnelling isn't calculated again for any figure in grains, with one isotope or without four-phonon scattering.", "The grains' walls are taken to scatter every phonon.", "Wavevectors q are in the reciprocal axes of the conventional cell.", "The remaining notes are on the crystal's structure and ground state.", "In a wide-gap oxide of Ti, V, Nb, Ta, Mo or W, the gap in r²SCAN is typically 0 to 15% below the measured edge of absorption, by our tests."], "caution": "Some of these results are doubtful; see the notes after them.", "values": {"conductivity_W_per_m_K": 3.2, "conductivity_by_axis_W_per_m_K": {"a": 3.5, "b": 3.5, "c": 2.7}, "isotopically_pure_conductivity_W_per_m_K": 3.2, "conductivity_in_100_nm_grains_W_per_m_K": 2.7, "lattice_thermal_diffusivity_mm2_per_s": 0.86, "isochoric_heat_capacity_MJ_per_m3_K": 3.73, "heat_carriers": {"median_free_path_nm": 12, "median_speed_km_per_s": 3.8, "median_lifetime_ps": 2.7, "percent_of_heat_capacity_that_carries_half_the_heat": 0.52}, "frequency_below_which_heat_is_carried_cm-1": {"50%": 75, "90%": 306}, "percent_of_heat_by_frequency_cm-1": {"0 to 50": 19, "50 to 100": 46, "100 to 150": 13, "150 to 200": 4, "200 to 250": 4, "250 to 300": 3, "300 to 350": 2, "350 to 400": 2, "400 to 450": 1, "450 to 500": 1, "over 500": 4}, "percent_of_heat_by_branch": {"1": 15, "2": 34, "3": 27, "4": 2, "5": 2, "6": 2, "7 to 30": 18}, "modes_that_carry_the_most_heat": [{"branch": 3, "at": "q = (1/11, 0, 0)", "equivalent_wavevectors": 6, "frequency_cm-1": 56, "speed_km_per_s": 8.0, "lifetime_ps": 10, "percent_of_heat": 9.8}, {"branch": 2, "at": "q = (1/11, 0, 0)", "equivalent_wavevectors": 6, "frequency_cm-1": 28, "speed_km_per_s": 4.1, "lifetime_ps": 22, "percent_of_heat": 5.8}, {"branch": 3, "at": "q = (0, 0, 1/3)", "equivalent_wavevectors": 2, "frequency_cm-1": 57, "speed_km_per_s": 6.9, "lifetime_ps": 13, "percent_of_heat": 4.3}, {"branch": 2, "at": "q = (0, 1/11, 1/3)", "equivalent_wavevectors": 6, "frequency_cm-1": 43, "speed_km_per_s": 4.1, "lifetime_ps": 14, "percent_of_heat": 3.8}, {"branch": 2, "at": "q = (1/11, 0, 1/3)", "equivalent_wavevectors": 6, "frequency_cm-1": 44, "speed_km_per_s": 4.1, "lifetime_ps": 13, "percent_of_heat": 3.3}, {"branch": 3, "at": "q = (1/11, 0, 1/3)", "equivalent_wavevectors": 6, "frequency_cm-1": 75, "speed_km_per_s": 7.0, "lifetime_ps": 3.5, "percent_of_heat": 2.6}, {"branch": 3, "at": "q = (0, 1/11, 1/3)", "equivalent_wavevectors": 6, "frequency_cm-1": 69, "speed_km_per_s": 6.3, "lifetime_ps": 3.3, "percent_of_heat": 2.0}, {"branch": 2, "at": "q = (1/11, 1/11, 0)", "equivalent_wavevectors": 6, "frequency_cm-1": 50, "speed_km_per_s": 4.0, "lifetime_ps": 9.1, "percent_of_heat": 1.8}], "heat_capacity_weighted_anharmonic_linewidth_percent_of_frequency": 7.3, "cubic_forces_at_classical_thermal_displacements_percent_of_harmonic": 21, "four_phonon_percent_of_heat_carrying_phonons_scattering": 22, "tunnelling_percent_of_conductivity": 27}, "structure": {"cell": {"a": 5.071, "c": 13.872}, "sites": [["Zn", "6c", 0, 0, 0.1393], ["Ti", "6c", 0, 0, 0.3541], ["O", "18f", 0.0164, 0.3702, 0.9209]], "relaxed_in": "r²SCAN", "starting_structure": "a calculated one from the Materials Project"}, "ground_state": {"method": "r²SCAN", "program": "dft", "energy_above_hull_meV_per_atom": 9, "magnetic_order": "none"}, "notes_on_the_results": {"notes": ["The conductivity would be 22% higher without four-phonon scattering, and unchanged in the relaxation-time approximation.", "Our own correction for the longest sound waves, which phono3py's mesh samples poorly, gives 11% of the conductivity.", "At 600 K its phonons are strongly damped. Heat then also shifts their frequencies, which is left out, and can change the value by a third or more.", "A separate calculation of its harmonic spectrum, by frozen waves, found no imaginary mode at its own wavevectors.", "The remaining notes are on the crystal's structure and ground state.", "Only estimates put some other structures of this formula higher, so one may still be lower. They rest partly on a stored DFT result in the DFT code's r²SCAN, and partly on structures that a learned potential relaxed, and DFT didn't."]}, "run_times": {"this_property": ["Drawing of randomly displaced supercells: 2 s on 4 vCPUs (AMD EPYC).", "r²SCAN single point, 124 runs: from 7 s (30 atoms, 9 k-points) to 73 s (50 atoms, 9 k-points) on 4 vCPUs, summing to 54 min.", "r²SCAN single point, 22 runs (50 atoms, 12 k-points): 8 to 26 s each on 16 vCPUs, summing to 4.6 min.", "r²SCAN DFPT permittivity and Born charges with their ground state (10 atoms, 98 k-points, 128-point k-mesh for the field's response in a reduced basis): 45 s on 16 vCPUs (AMD EPYC).", "phono3py and FourPhonon, phonon Boltzmann transport with three-phonon scattering and randomly sampled four-phonon processes, after a fit of force constants to given forces (10 atoms, 1,089 three-phonon q-points): 3.9 min on 16 vCPUs (Intel Xeon).", "Together these used 6.1 vCPU-hours."]}}